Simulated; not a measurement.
{"formula": "Cu2CoGeSe4", "space_group": "I-4", "property": "relaxed structure and formation energy", "method": {"name": "r²SCAN", "program": "dft", "known_error": "On compounds other than oxides and halides in our tests, it missed measured formation enthalpies by 0.06 eV per atom and volumes by 1.6% on average. Its competing phases and elements may have used any of our builds. Put on one zero, their energies agreed within 0.13 meV per atom in nine of ten, but about one magnetic run in fifty ended in another state."}, "notes": ["A learned potential took the relaxation's first steps, and DFT finished it. No distortion of lower symmetry was looked for, except any that an order of spins or orbitals brings, so the crystal may be unstable against one.", "The hull is built from a list of measured and predicted phases of these elements, in the same method. Most of those were relaxed by a learned potential and then loosely by DFT, which in a few left the potential's cell as it was.", "In our tests the cohesive energies of 22 transition metals missed by 0.4 eV per atom on average, and a compound carries its elements' errors in proportion.", "A label such as Cu1 counts that element's sites, in the structure's order.", "The relaxed crystal is itself among the listed phases, one from the Materials Project.", "Its gap is called direct or indirect in the zone of the magnetic cell, which is twice as large as the crystal's primitive cell and folds its bands.", "r²SCAN can choose the wrong magnetic order, or give one to a crystal that really has none."], "caution": "Some of these results are doubtful; see the notes after them.", "values": {"formation_energy_eV_per_atom": -0.325, "energy_above_hull_meV_per_atom": 2, "cohesive_energy_eV_per_atom": 3.64, "band_gap_eV": 0.5, "gap_is_direct": false, "least_direct_gap_eV": 0.73, "density_g_per_cm3": 5.6, "volume_Å3_per_atom": 21.29, "magnetic_order": "antiferromagnetic", "kind_of_order_is_decided_in_this_method": true, "net_moment_μB_per_formula_unit": 0.0, "dimensions_of_bonding": 3, "is_polar": false, "nearest_neighbours_Å": {"Co–Se": 2.39, "Cu–Se": 2.39, "Ge–Se": 2.42}, "neighbours": {"Cu1": "4 Se at 2.39 Å [CuSe₄ tetrahedron]", "Cu2": "4 Se at 2.41 Å [CuSe₄ tetrahedron]", "Co": "4 Se at 2.39 Å [CoSe₄ tetrahedron]", "Ge": "4 Se at 2.42 Å [GeSe₄ tetrahedron]", "Se": "1 Co at 2.39 Å, 2 Cu at 2.39 and 2.41 Å and 1 Ge at 2.42 Å"}, "shortest_distances_of_other_pairs_Å": {"Cu–Cu": 3.92, "Cu–Co": 3.92, "Cu–Ge": 3.92, "Co–Ge": 3.92}, "lowest_mixture_of_other_formulas": [{"formula": "Cu3GeSe4", "space_group": "I-42m", "share_of_atoms": 0.538, "formation_energy_eV_per_atom": -0.312, "structure_is_from": "OQMD"}, {"formula": "CuCo2Se4", "space_group": "Fd-3m", "share_of_atoms": 0.303, "formation_energy_eV_per_atom": -0.361, "structure_is_by_analogy": true}, {"formula": "Co2Ge3Se3", "space_group": "R-3", "share_of_atoms": 0.154, "formation_energy_eV_per_atom": -0.319, "structure_is_from": "the Materials Project"}, {"formula": "Cu", "share_of_atoms": 0.005}], "energy_above_that_mixture_meV_per_atom": 2}, "measured": ["Measured on Cu2CoGeSe4 (orthorhombic): density 5.58 g/cm³ (X-ray density).", "Measured on Cu2CoGeSe4 (tetragonal, I-42m): density 5.55 g/cm³."], "structure": {"cell": {"a": 5.55, "c": 11.062}, "sites": [["Cu", "2a", 0, 0, 0], ["Cu", "2c", 0, 0.5, 0.25], ["Co", "2b", 0, 0, 0.5], ["Ge", "2d", 0, 0.5, 0.75], ["Se", "8g", 0.2492, 0.2502, 0.3769]], "relaxed_in": "r²SCAN", "before_relaxation": {"source": "a calculated one from the Materials Project", "space_group": "I-4", "cell": {"a": 5.6, "c": 11.165}, "sites": [["Cu", "2a", 0, 0, 0], ["Cu", "2c", 0, 0.5, 0.25], ["Co", "2b", 0, 0, 0.5], ["Ge", "2d", 0, 0.5, 0.75], ["Se", "8g", 0.2436, 0.2496, 0.3786]]}}, "notes_on_the_results": {"notes": ["Through its 4 Se, each Cu shares corners with 4 Cu (Cu–Se–Cu 109°), 4 Co and 4 Ge. Through its 4 Se, Co shares corners with 8 Cu and 4 Ge. Through its 4 Se, Ge shares corners with 8 Cu and 4 Co.", "The formation energy is relative to fcc Cu, ferromagnetic fcc Co (lower in r²SCAN than its usual form), diamond Ge and trigonal Se.", "Another structure of this formula, one from the Materials Project in space group Pmn2_1, lies 18 meV per atom above the crystal.", "Without a U, the gap in r²SCAN of a compound with moments on an open d shell can be several times too narrow."]}, "run_times": {"relaxation_and_ground_state": ["The learned potential PET-OMat, first guess at the structure, which DFT may not use (8 atoms): 7 s on 4 vCPUs (Intel Xeon).", "r²SCAN single point, 7 runs: from 11 s (8 atoms, 128 k-points, light settings) to 40 s (16 atoms, 64 k-points, spin-polarised, light settings) on 4 vCPUs (AMD EPYC), summing to 3.1 min.", "r²SCAN single point, 3 runs (16 atoms, spin-polarised): from 19 s (64 k-points, light settings) to 38 s (126 k-points) on 16 vCPUs (AMD EPYC), summing to 82 s.", "r²SCAN relaxation, 2 runs (spin-polarised): 13 s (8 atoms, 128 k-points, 5 steps) and 64 s (16 atoms, 72 k-points, 4 steps) on 16 vCPUs (AMD EPYC).", "r²SCAN single point with band energies, 2 runs (16 atoms, 126 k-points, spin-polarised): 45 s (bands at 21 k-points) and 2.1 min (bands at 228 k-points) on 16 vCPUs (AMD EPYC).", "Together these used 1.7 vCPU-hours."]}}